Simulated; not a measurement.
{"formula": "InSe", "space_group": "P6_3/mmc", "property": "point defect", "of": {"defect": "Se vacancy"}, "method": {"name": "r²SCAN+rVV10 supercell at one k-point, searched from several starting structures in PBEsol, corrected for its size, and set against HSE06's band edges", "program": "VASP 6.6.1, with our DFT code for the band edges and the permittivity, and pydefect 0.10.1 for the correction", "known_error": "Seven anion vacancies' levels were 0.6 eV from measured ones on average; formation energies were 0.5 eV off for Schottky and Frenkel pairs, nearly all in halides, and a like calculation of neutral oxygen vacancies was 0.8 eV off."}, "notes": ["Charges from +2 to −2 were calculated, in a supercell of 56 atoms whose images lie 10.6 Å apart. There, at one mean-value k-point, away from Γ, VASP relaxed 15 defect structures with PBEsol, and then, with r²SCAN+rVV10, the best at each charge that the defect held. A relaxation stops, often at its first step in the second functional, once it is predicted to gain under 4 meV more in the first or 8 meV in the second, and that gain is counted. One that runs out of steps may have up to 50 meV left. The size correction (after Kumagai and Oba) uses a static permittivity of 7.4 to 10.5 by axis."], "caution": "Some of these results are doubtful; see the notes after them.", "structure": {"cell": {"a": 4.017, "c": 16.931}, "sites": [["In", "4f", "1/3", "2/3", 0.1677], ["Se", "4f", "1/3", "2/3", 0.5928]], "relaxed_in": "r²SCAN+rVV10", "starting_structure": "a calculated one from the Materials Project"}, "values": {"host_band_gap_eV": 1.2, "stable_charges": [0, -1], "transition_levels": [{"charges": "0/-1", "above_valence_band_eV": 1.12, "below_conduction_band_eV": 0.08}], "formation_energy_with_fermi_level_at_valence_band_top_eV": {"+1": 1.59, "0": 1.27, "-1": 2.4, "-2": 3.91}, "formation_energy_with_fermi_level_in_mid_gap_eV": 1.27, "growth_for_these_energies": {"favours_the_defect": "most", "chemical_potentials_from_elements_at_0_K_eV": {"Se": -1.31}, "in_equilibrium_with": ["elemental In"]}, "opposite_growth": {"chemical_potentials_from_elements_at_0_K_eV": {"Se": -0.73}, "in_equilibrium_with": ["solid In₂Se₃ from the Materials Project"], "adds_to_formation_energy_eV": 0.58}, "unpaired_electrons": {"0": 0, "-1": 1}}, "ground_state": {"method": "r²SCAN+rVV10", "program": "our DFT code", "energy_above_hull_meV_per_atom": 0, "magnetic_order": "none"}, "notes_on_the_results": {"notes": ["Aligned by the mean electrostatic potential, HSE06's valence-band top lies 0.18 eV below r²SCAN+rVV10's, and its conduction-band bottom 0.17 eV above r²SCAN+rVV10's, whose gap is 0.84 eV with the supercell's settings. Unless it is said below, a deep level stays put while those edges move, so its depth changes by that edge's shift.", "No positive state was found to be stable in the gap (though the crossing (+1/0) lies only 0.32 eV inside the valence band).", "At a charge of 0, its 3 nearest In (at first 2.64 Å away) move about 0.35 Å inwards. At a charge of −1, with one unpaired electron and 46% of the atoms' spin on three In, its 3 nearest In (at first 2.64 Å away) move by 0.3 to 0.5 Å inwards.", "At a charge of +2 it or the atoms near it can rearrange, but the best such structure that was found misses being stable by 0.52 eV where it comes nearest: its 3 nearest In (at first 2.64 Å away) move about 0.4 Å outwards.", "These numbers aren't settled, and are only for information. With the Fermi level at the valence-band top, the formation energy came out at 1.79 eV at a charge of +2.", "At a charge of +1 and −2, where it isn't stable, the last carriers may be the band's own, which only so small a cell holds near the defect. The level (0/−1) lies inside r²SCAN's own conduction band, and would leave the gap if it moved with that edge to HSE06's. The level (0/−1) lies so near the conduction-band bottom that the charge −1 may not be stable.", "The remaining notes are on the crystal's structure and ground state.", "At its size, the gap in r²SCAN+rVV10 is typically 20 to 40% too narrow, by our tests, and can be under half the real one."]}, "run_times": {"this_property": ["Our DFT code, r²SCAN single point, 2 runs (8 atoms): 5 s (72 k-points) and 9 s (243 k-points) on 4 vCPUs (Intel Xeon 6975P-C).", "Our DFT code, r²SCAN single point with band energies, 3 runs (8 atoms): from 6 s (98 k-points, bands at 4 k-points) to 9 s (128 k-points, bands at 78 k-points) on 4 vCPUs, summing to 23 s.", "Our DFT code, HSE06 single point (8 atoms, 98 k-points): 26 s on 16 vCPUs (AMD EPYC).", "Our DFT code, r²SCAN DFPT Γ-point phonons, permittivity and Born charges with their ground state (8 atoms, 128 k-points, 128-point k-mesh for the density and further k-points of its own for the field's response): 24 s on 16 vCPUs (AMD EPYC).", "pydefect, finite-size charge corrections, 16 runs: 2 to 4 s each on 4 vCPUs, summing to 42 s.", "Its runs, timed or not, include those on the perfect crystal, and any on an element, but not those behind its hull of competing phases."]}}